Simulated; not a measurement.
{"formula": "TiO2", "space_group": "Pnma", "property": "refractive index and optical absorption", "method": {"name": "r²SCAN by independent particles, moved to HSE06's gap, without excitons, local fields, phonons or spin–orbit coupling", "program": "dft", "known_error": "In our tests on 54 crystals with direct gaps over 1.2 eV, it missed the refractive index measured below the gap by 3% on average, while Abbe numbers were about a quarter too high, and absorption near the edge was often only half the measured."}, "notes": ["The onsets share the error of HSE06's gap. In our tests on 25 oxides of early transition metals to which it gave 2 to 4 eV, HSE06 missed the measured gap, mostly an edge of absorption, by 0.4 eV on average, and was usually too wide.", "The remaining notes are on the crystal's structure and ground state.", "A crystal with this formula and space group has been made, but this one began from another, predicted structure, and needn't have the same arrangement of atoms.", "The gap in r²SCAN is typically 20 to 30% too narrow, by our tests."], "structure": {"cell": {"a": 18.728, "b": 2.96, "c": 4.691}, "sites": [["Ti", "4c", 0.0697, 0.25, 0.0536], ["Ti", "4c", 0.3114, 0.25, 0.0521], ["O", "4c", 0.1404, 0.25, 0.3444], ["O", "4c", 0.2378, 0.25, 0.7235], ["O", "4c", 0.3841, 0.25, 0.3354], ["O", "4c", 0.4823, 0.25, 0.7085]], "relaxed_in": "r²SCAN", "starting_structure": "a calculated one from the Materials Project"}, "values": {"refractive_index_at_long_wavelengths": 2.36, "electronic_permittivity": 5.56, "refractive_index_at_589_nm": 2.46, "refractive_index_at_589_nm_by_polarisation": {"along a": 2.43, "along b": 2.6, "along c": 2.35}, "birefringence_at_long_wavelengths": 0.228, "birefringence_at_589_nm": 0.249, "abbe_number": 18, "onset_of_direct_absorption_at_1_per_μm_eV": 4.1, "onset_above_band_gap_eV": 0.3, "onset_of_direct_absorption_at_10_per_μm_eV": 4.4, "direct_absorption_at_589_nm_per_μm": 0, "efficiency_of_an_ideal_solar_cell_0.5_μm_thick_by_direct_absorption_percent": 0.0}, "measured": ["Measured on TiO2 (P42/mnm): electronic permittivity 6.34 (average over crystal directions).", "Measured on TiO2 (rutile, P42/mnm): electronic permittivity 7 (single crystal, direction not clearly stated).", "Measured on TiO2 (anatase, I41/amd): refractive index 2.55 (visible).", "Measured on TiO2 (tetragonal): refractive index 2.584 (single crystal, at 633 nm, in the basal plane).", "Measured on TiO2 (rutile, P42/mnm): refractive index 2.903 (at 589.3 nm, along c, 293 K).", "Measured on TiO2 (anatase, I41/amd): refractive index 2.554 (at 589 nm).", "Measured on TiO2 (rutile, P42/mnm): refractive index 2.75 (at 480 nm, in the basal plane).", "Measured on TiO2 (rutile, P42/mnm): refractive index 2.71 (at 1529.6 nm, along c).", "Measured on TiO2 (rutile, P42/mnm): refractive index 2.616 (in the basal plane, visible light).", "Measured on TiO2 (rutile, P42/mnm): size of the birefringence 0.287 (visible)."], "ground_state": {"method": "r²SCAN", "program": "dft", "energy_above_hull_meV_per_atom": 39, "magnetic_order": "none"}, "notes_on_the_results": {"notes": ["Every transition is moved up by 1.18 eV, which makes the least direct gap 3.80 eV, as in HSE06. That is also its band gap.", "The transition across r²SCAN's least direct gap, at Γ, is forbidden or nearly so: its Kane energy 2|p|²/m is under 0.01 eV. The first transition at that point whose mean Kane energy is 1 eV or more lies 0.72 eV higher.", "The polarisations' onsets lie close together: their spread, from where one reaches 1 per μm to where all do, is 0.05 eV.", "Up to 11 eV, the mean ε₂, smoothed by 0.1 eV, has peaks of 10 at 5.2 eV and 8.7 at 9.1 eV.", "The remaining notes are on the crystal's structure and ground state.", "The crystal lies 39 meV per atom above another structure of this formula, a measured one (COD 7206075) in space group I4_1/amd."]}, "run_times": {"this_property": ["HSE06 single point with band energies (24 atoms, 42 k-points, bands at 9 k-points): 27 s on 16 vCPUs (AMD EPYC).", "r²SCAN single point with independent-particle optics (24 atoms, 60 k-points, 15-point k-mesh for the optics, 198 bands, k·p interpolation between the k-points): 1.7 min on 4 vCPUs (AMD EPYC).", "r²SCAN single point with independent-particle optics (24 atoms, 60 k-points, 1 k-point for the optics, 75 empty bands): 30 s on 4 vCPUs (AMD EPYC).", "Together these used 16 vCPU-minutes."]}}